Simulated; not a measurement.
{"material": "amorphous SiO₂/largely crystalline HfO₂ with an oxide layer of 75% Lu and 25% Be", "family": "dipole layers between amorphous silica and largely crystalline hafnia", "design": {"dopant": "Lu", "codopant": "Be", "share": 25}, "added_cations_1e14_per_cm2": {"Be": 1.81, "Lu": 5.44}, "method": "Learned potentials made this structure. NEP89 quenched the two films, and PET-MAD relaxed them, and then, with every mass set to 25 u, melted the middle of the stack at 5000 K, held it at 3200 K for 4.5 ps, cooled it to 1400 K in 9 ps and then to 100 K, and relaxed it. r²SCAN at 500 eV (PAW, Γ point, dipole correction) then relaxed it for up to 12 steps, towards 0.12 eV/Å. Atoms tagged 0 stayed where the potentials put them, and those tagged 2 moved as one body. The undoped stacks' and crystalline oxides' values were calculated beforehand in the DFT code, with the same PAW files. A threshold shift is the vacuum step of a blank, which is the same stack with a layer of HfO₂, less this stack's.", "check_against_measurements": "This method missed its check: for six elements, differences between mean shifts were 0.32 V off, where 0.25 was allowed and predicting no change gives 0.44. That supports a large change's direction, and not its size. The other quantities are unchecked. No measured shift was compared for Be. No measured shift was compared for Lu.", "limits": "There is no silicon channel, gate metal or fixed charge, and the layer was put at the interface by hand. The potentials have no explicit long-range electrostatics. PET-MAD's energies favour large dipoles more than r²SCAN's do, so it probably exaggerates differences between layers. The slab's free faces can set its gap. The melt's height is fixed by an assumed volume for each oxide, which the added thickness mostly repeats.", "note": "This is one small glass. Its step scatters from glass to glass by 0.6 to 1.2 V, depending on the layer, so only the mean of many is a prediction. A state's shares are as the DFT code divides it among the atoms, and another division would give other shares.", "zero_of_the_shifts": "The blank only adds HfO₂ to HfO₂, which should shift nothing, yet its vacuum step lies 0.26 ± 0.05 V from that of the stack with no layer, for an unknown cause. So the zero of these shifts is unsure by about that much, and those from the blank were mostly more negative than the measured ones. This layer's mean shift is negative from the blank and positive from the stack with no layer, so the calculation doesn't show which way it moves a threshold.", "threshold_shift_of_all_cells_V": {"mean": -0.246, "standard_error": 0.077, "cells": 128, "mean_from_the_stack_with_no_layer": 0.019}, "r2SCAN": {"vacuum_step_hafnia_less_silica_eV": -3.329, "slab_gap_eV": 2.779, "highest_filled_state_shares": {"O": 0.89, "Si": 0.03, "Hf": 0.0, "Lu": 0.08, "Be": 0.0}, "lowest_empty_state_shares": {"O": 0.4, "Si": 0.0, "Hf": 0.6, "Lu": 0.0, "Be": 0.0}, "threshold_shift_V": 2.053, "largest_force_left_eV_per_angstrom": 0.097, "dopants": {"Be": {"effective_coordination_number": 3.25, "oxygen_bond_angstrom": 1.577, "share_of_its_oxygens_on_Si": 0.29, "share_of_its_oxygens_on_Hf": 0.71}, "Lu": {"effective_coordination_number": 4.7, "oxygen_bond_angstrom": 2.179, "share_of_its_oxygens_on_Si": 0.71, "share_of_its_oxygens_on_Hf": 0.46}}, "Si_O_Si_bridges": 38, "oxygens_on_one_Si": 20, "O_O_bonds": 0}, "structure_from_the_learned_potentials": {"cell_angstrom": [10.5, 10.5, 28.0], "elements": "O O O O O O Si O Si Si Si O O O O O Si Si Si O O O O O O Si Si Si O O O Si O O O O Si O O O O Si O O O O Si Si O O Si Si O O Si O O O O O Si Si Si Si O O O Si O O O Si O O Hf O O Hf Hf Hf O O O Hf O O O O Hf O O O Hf O O Hf O O O O Hf O Hf O O Hf O O O O O O Hf Hf Hf O Hf Hf O O O Hf Hf O Hf O O O Hf O Hf O O O O O O O O Hf Hf O O Hf Lu O O Lu O O Lu O Lu O Lu O Lu O Be O Be O O", "tags": "0100011001001011101011011001110111101000011011110111000011000001101010102222111211211221221221212221112212222111221111111222111212112121212222111111111111111111111", "positions_angstrom": [[2.609, 7.785, 8.139], [7.863, 5.341, 11.421], [5.663, 5.964, 8.356], [4.306, 8.141, 6.19], [8.296, 1.01, 6.027], [2.606, 9.954, 14.04], [8.517, 3.902, 11.101], [8.242, 5.737, 7.351], [5.286, 4.387, 8.289], [9.357, 8.819, 13.198], [10.488, 8.053, 6.304], [6.395, 3.799, 7.28], [4.649, 2.013, 11.778], [2.153, 3.563, 5.57], [5.365, 3.772, 9.796], [1.301, 9.88, 9.113], [0.974, 4.118, 11.951], [8.825, 5.439, 5.864], [1.293, 8.251, 8.972], [3.838, 4.085, 7.627], [4.157, 1.065, 9.569], [0.523, 5.422, 15.116], [0.274, 1.742, 5.86], [7.266, 2.902, 11.404], [8.346, 10.035, 13.121], [6.728, 1.001, 6.357], [0.624, 3.317, 6.105], [4.129, 10.234, 14.521], [7.667, 7.122, 9.668], [9.914, 0.53, 10.775], [6.477, 1.127, 7.985], [5.56, 0.354, 9.087], [0.376, 9.438, 13.032], [6.524, 10.493, 10.302], [5.34, 4.425, 12.422], [6.797, 8.0, 7.375], [0.378, 3.45, 9.233], [1.538, 8.068, 5.786], [9.853, 0.628, 8.055], [2.889, 5.972, 6.115], [6.051, 10.086, 5.933], [1.888, 5.91, 14.242], [1.02, 2.003, 9.446], [4.785, 4.361, 5.21], [5.4, 0.18, 13.7], [1.107, 4.398, 10.35], [3.741, 0.771, 11.122], [0.241, 0.571, 9.408], [9.567, 6.902, 5.566], [9.274, 3.606, 9.694], [5.779, 8.435, 15.972], [7.708, 6.934, 11.29], [9.976, 4.324, 5.535], [4.895, 9.647, 8.255], [7.15, 6.618, 8.168], [6.222, 2.207, 5.373], [3.408, 5.613, 14.844], [1.373, 7.72, 10.47], [7.487, 4.775, 5.101], [0.604, 3.731, 7.659], [3.409, 4.463, 6.093], [5.507, 8.925, 6.936], [6.265, 3.812, 5.66], [5.611, 3.258, 11.341], [3.923, 0.725, 15.736], [0.049, 7.833, 7.956], [1.44, 2.78, 12.615], [2.859, 7.511, 6.555], [8.963, 7.661, 12.092], [9.984, 9.557, 5.955], [2.182, 0.553, 11.541], [9.77, 0.587, 6.448], [8.93, 3.468, 20.884], [1.937, 8.719, 20.891], [7.181, 10.133, 21.37], [3.681, 1.073, 22.899], [0.096, 4.645, 19.16], [3.64, 0.697, 17.635], [1.958, 3.288, 18.81], [5.432, 2.22, 22.472], [0.16, 7.249, 18.898], [5.668, 9.519, 17.222], [3.686, 8.764, 22.85], [0.285, 0.61, 17.624], [8.894, 7.01, 16.988], [1.934, 5.998, 21.082], [7.183, 6.324, 22.894], [9.025, 4.442, 16.963], [7.182, 4.883, 21.368], [1.933, 3.47, 20.887], [1.854, 4.618, 17.305], [5.435, 3.466, 20.886], [3.682, 10.132, 21.373], [8.943, 1.625, 17.014], [8.932, 8.717, 20.888], [5.365, 8.29, 18.883], [0.184, 6.324, 22.896], [5.431, 0.746, 21.084], [7.183, 1.074, 22.894], [3.696, 2.139, 19.075], [0.207, 5.829, 17.317], [1.917, 1.793, 17.377], [8.931, 2.221, 22.47], [3.684, 3.515, 22.844], [1.518, 7.373, 16.763], [1.935, 7.468, 22.474], [1.933, 0.747, 21.083], [0.182, 1.075, 22.897], [3.684, 6.322, 22.895], [7.217, 5.314, 15.044], [3.625, 7.295, 18.644], [3.722, 4.593, 19.199], [0.182, 10.134, 21.372], [3.683, 4.883, 21.368], [8.871, 8.276, 18.794], [1.932, 9.769, 17.168], [5.459, 3.213, 18.795], [1.181, 8.991, 15.164], [7.281, 4.59, 19.066], [4.518, 8.636, 15.008], [7.371, 2.04, 19.094], [5.433, 7.47, 22.47], [1.933, 2.22, 22.472], [0.182, 8.765, 22.848], [7.257, 0.567, 17.744], [3.722, 9.786, 19.183], [7.202, 8.412, 15.311], [8.932, 0.744, 21.082], [1.877, 8.387, 18.68], [5.431, 8.718, 20.885], [7.193, 5.644, 17.175], [7.094, 7.213, 18.788], [5.433, 5.995, 21.08], [0.107, 0.28, 15.574], [7.18, 8.766, 22.844], [5.558, 1.595, 17.497], [7.183, 3.517, 22.846], [7.177, 9.777, 19.283], [0.18, 3.516, 22.843], [0.182, 4.884, 21.369], [8.933, 7.47, 22.473], [8.933, 5.996, 21.082], [0.197, 9.795, 19.186], [8.986, 3.262, 18.741], [5.544, 5.877, 13.738], [0.116, 2.099, 19.027], [5.489, 4.459, 17.193], [6.398, 9.711, 12.175], [1.882, 7.512, 13.956], [1.621, 5.363, 12.735], [3.682, 5.692, 17.124], [4.214, 9.722, 11.538], [2.24, 8.884, 11.972], [9.402, 2.327, 14.351], [0.188, 1.112, 12.599], [9.746, 4.004, 12.248], [9.166, 4.356, 14.554], [9.688, 8.257, 14.762], [8.628, 8.313, 15.95], [6.4, 7.386, 12.189], [9.508, 1.381, 15.47], [5.525, 7.016, 16.762], [8.778, 9.529, 17.214]]}, "structure_after_r2SCAN": {"cell_angstrom": [10.5, 10.5, 28.0], "elements": "O O O O O O Si O Si Si Si O O O O O Si Si Si O O O O O O Si Si Si O O O Si O O O O Si O O O O Si O O O O Si Si O O Si Si O O Si O O O O O Si Si Si Si O O O Si O O O Si O O Hf O O Hf Hf Hf O O O Hf O O O O Hf O O O Hf O O Hf O O O O Hf O Hf O O Hf O O O O O O Hf Hf Hf O Hf Hf O O O Hf Hf O Hf O O O Hf O Hf O O O O O O O O Hf Hf O O Hf Lu O O Lu O O Lu O Lu O Lu O Lu O Be O Be O O", "tags": "0100011001001011101011011001110111101000011011110111000011000001101010102222111211211221221221212221112212222111221111111222111212112121212222111111111111111111111", "positions_angstrom": [[2.609, 7.785, 8.139], [7.892, 5.264, 11.3], [5.663, 5.964, 8.356], [4.306, 8.141, 6.19], [8.296, 1.01, 6.027], [2.818, 9.804, 13.889], [8.571, 3.827, 11.045], [8.242, 5.737, 7.351], [5.286, 4.387, 8.289], [9.555, 8.655, 13.087], [10.488, 8.053, 6.304], [6.395, 3.799, 7.28], [4.726, 1.989, 11.821], [2.153, 3.563, 5.57], [5.407, 3.738, 9.784], [1.316, 9.827, 9.143], [1.053, 4.043, 11.853], [8.825, 5.439, 5.864], [1.286, 8.205, 8.959], [3.838, 4.085, 7.627], [4.23, 1.064, 9.597], [0.728, 5.276, 14.954], [0.274, 1.742, 5.86], [7.325, 2.844, 11.402], [8.571, 9.894, 13.079], [6.728, 1.001, 6.357], [0.624, 3.317, 6.105], [4.36, 10.106, 14.329], [7.725, 7.135, 9.63], [9.949, 0.471, 10.757], [6.477, 1.127, 7.985], [5.599, 0.337, 9.072], [0.572, 9.265, 12.904], [6.618, 10.475, 10.238], [5.419, 4.412, 12.368], [6.797, 8.0, 7.375], [0.417, 3.375, 9.196], [1.538, 8.068, 5.786], [9.853, 0.628, 8.055], [2.889, 5.972, 6.115], [6.051, 10.086, 5.933], [2.09, 5.764, 14.084], [1.077, 1.938, 9.422], [4.785, 4.361, 5.21], [5.716, 0.102, 13.704], [1.172, 4.337, 10.271], [3.847, 0.754, 11.141], [0.262, 0.529, 9.381], [9.567, 6.902, 5.566], [9.321, 3.489, 9.661], [5.992, 8.26, 15.746], [7.82, 6.859, 11.216], [9.976, 4.324, 5.535], [4.895, 9.647, 8.255], [7.15, 6.618, 8.168], [6.222, 2.207, 5.373], [3.582, 5.453, 14.719], [1.38, 7.614, 10.433], [7.487, 4.775, 5.101], [0.604, 3.731, 7.659], [3.409, 4.463, 6.093], [5.507, 8.925, 6.936], [6.265, 3.812, 5.66], [5.677, 3.22, 11.313], [4.065, 0.577, 15.553], [0.049, 7.833, 7.956], [1.46, 2.709, 12.556], [2.859, 7.511, 6.555], [9.118, 7.51, 12.002], [9.984, 9.557, 5.955], [2.291, 0.482, 11.515], [9.77, 0.587, 6.448], [9.154, 3.216, 20.658], [2.161, 8.467, 20.665], [7.404, 9.881, 21.144], [3.904, 0.821, 22.672], [0.309, 4.41, 18.953], [3.848, 0.49, 17.435], [2.161, 3.067, 18.587], [5.656, 1.968, 22.246], [0.385, 7.021, 18.716], [5.864, 9.327, 17.004], [3.91, 8.512, 22.624], [0.489, 0.407, 17.411], [9.119, 6.812, 16.808], [2.158, 5.745, 20.856], [7.407, 6.072, 22.668], [9.234, 4.245, 16.77], [7.406, 4.631, 21.142], [2.157, 3.218, 20.661], [2.067, 4.408, 17.106], [5.659, 3.214, 20.659], [3.906, 9.88, 21.147], [9.139, 1.438, 16.827], [9.156, 8.465, 20.662], [5.573, 8.074, 18.652], [0.408, 6.072, 22.67], [5.655, 0.494, 20.858], [7.407, 0.822, 22.668], [3.909, 1.928, 18.867], [0.429, 5.621, 17.115], [2.119, 1.584, 17.185], [9.155, 1.969, 22.243], [3.908, 3.263, 22.618], [1.749, 7.168, 16.588], [2.158, 7.216, 22.248], [2.157, 0.495, 20.857], [0.406, 0.823, 22.67], [3.908, 6.07, 22.668], [7.431, 5.168, 14.894], [3.841, 7.079, 18.444], [3.939, 4.371, 18.991], [0.406, 9.882, 21.146], [3.907, 4.631, 21.142], [9.094, 8.062, 18.573], [2.137, 9.572, 16.97], [5.676, 2.994, 18.57], [1.409, 8.83, 14.98], [7.503, 4.365, 18.871], [4.747, 8.474, 14.762], [7.577, 1.813, 18.886], [5.657, 7.217, 22.244], [2.156, 1.968, 22.246], [0.406, 8.513, 22.621], [7.46, 0.36, 17.526], [3.949, 9.564, 18.976], [7.426, 8.185, 15.129], [9.156, 0.492, 20.856], [2.088, 8.16, 18.458], [5.655, 8.466, 20.659], [7.411, 5.45, 16.969], [7.296, 7.002, 18.568], [5.657, 5.743, 20.853], [0.308, 0.139, 15.363], [7.404, 8.514, 22.618], [5.763, 1.383, 17.293], [7.406, 3.265, 22.62], [7.399, 9.558, 19.062], [0.404, 3.264, 22.617], [0.406, 4.632, 21.143], [9.157, 7.217, 22.247], [9.157, 5.744, 20.856], [0.399, 9.567, 18.966], [9.192, 3.037, 18.512], [5.728, 5.85, 13.657], [0.317, 1.872, 18.825], [5.713, 4.264, 16.999], [6.614, 9.66, 12.084], [2.126, 7.364, 13.802], [1.82, 5.248, 12.584], [3.9, 5.476, 16.931], [4.388, 9.724, 11.571], [2.412, 8.78, 11.814], [9.514, 2.167, 14.198], [0.31, 0.965, 12.558], [9.826, 4.03, 12.169], [9.344, 4.199, 14.385], [9.923, 8.062, 14.623], [8.847, 8.114, 15.774], [6.546, 7.341, 12.142], [9.668, 1.2, 15.286], [5.713, 6.833, 16.524], [8.996, 9.331, 17.002]]}, "run_times": ["melt and quench of 2 cells with the learned potential PET-MAD, 64 runs (163 atoms): 2,660 to 5,688 s each on 4 vCPUs (AMD EPYC, Intel Xeon).", "r²SCAN relaxation, 128 runs (163 atoms): 134 to 571 s each on 16 vCPUs (AMD EPYC, Intel Xeon).", "HSE06 single point, 4 runs (163 atoms): 427 to 854 s each on 16 vCPUs (AMD EPYC, Intel Xeon)."]}